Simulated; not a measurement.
{"formula": "C5H7ClN2NiO4", "space_group": "Pna2_1", "property": "relaxed structure and formation energy", "method": {"name": "r²SCAN+rVV10", "program": "dft", "known_error": "On molecular and organic crystals with hydrogen in our tests, none with a Hubbard U, it put 14 formation energies 0.1 eV per atom below their measured enthalpies, and made volumes 5% too small, on average. Its competing phases and elements may have used any of our builds. Put on one zero, their energies agreed within 0.13 meV per atom in nine of ten, but about one magnetic run in fifty ended in another state."}, "notes": ["The hull is built from a list of measured and predicted phases of these elements, in the same method. Most of those were relaxed by a learned potential and then loosely by DFT, which in a few left the potential's cell as it was.", "In our tests the cohesive energies of 22 transition metals missed by 0.4 eV per atom on average, and a compound carries its elements' errors in proportion.", "The formation energy leaves out zero-point energy, which matters with so much hydrogen.", "An organic compound can lie far above the hull and still keep, since its bonds change only over high barriers.", "The groups are judged by their atoms' distances, and leave out bonds to metals.", "A label such as C1 counts that element's sites, in the structure's order.", "Our list of phases has no other structure of this formula, so none was compared.", "Without a U, the gap in r²SCAN+rVV10 of a compound with moments on an open d shell can be several times too narrow.", "r²SCAN+rVV10 can choose the wrong magnetic order, or give one to a crystal that really has none."], "caution": "Some of these results are doubtful; see the notes after them.", "values": {"formation_energy_eV_per_atom": -0.605, "energy_above_hull_meV_per_atom": 172, "cohesive_energy_eV_per_atom": 4.71, "band_gap_eV": 1.85, "gap_is_direct": true, "least_direct_gap_eV": 1.85, "density_g_per_cm3": 2.0, "volume_Å3_per_atom": 10.49, "magnetic_order": "ferrimagnetic", "kind_of_order_is_decided_in_this_method": false, "net_moment_μB_per_formula_unit": 1.0, "covalent_groups_of_non_metals_per_formula_unit": {"C5H3N2O2": 1, "H2O": 2}, "dimensions_of_bonding": 3, "is_polar": true, "nearest_neighbours_Å": {"O–H": 0.97, "C–H": 1.08, "C–O": 1.25, "C–N": 1.33, "Ni–N": 2.01, "H–Cl": 2.17}, "neighbours": {"Ni": "2 N at 2.01 Å, 3 O (1 at 2.02, 1 at 2.04 and 1 at 2.12 Å) and 1 Cl at 2.46 Å [NiN₂O₃Cl octahedron, angles 81 to 100°]", "C1": "2 O at 1.25 and 1.26 Å (127° apart) and 1 C at 1.50 Å", "C2, C3 and C4": "1 H at 1.08 Å, 1 N at 1.33 to 1.34 Å and 1 C at 1.38 to 1.39 Å (N–C–C 120 to 121°)", "C5": "1 N at 1.34 Å and 2 C at 1.38 and 1.50 Å", "O1 and O2": "1 C at 1.25 to 1.26 Å and 1 Ni at 2.02 to 2.04 Å (C–O–Ni 114 to 135°)", "O3": "2 H at 0.97 and 0.98 Å (106° apart)", "O4": "2 H at 0.97 and 0.99 Å (108° apart) and 1 Ni at 2.12 Å", "N1 and N2": "2 C at 1.33 to 1.34 Å (118° apart) and 1 Ni at 2.01 Å", "H1 and H5": "1 O at 0.97 to 0.98 Å, facing 1 Cl at 2.17 to 2.24 Å (O–H···Cl 169 to 170°)", "H2, H3 and H4": "1 C at 1.08 Å", "H6": "1 O at 0.99 Å, facing 1 O at 1.71 Å (O–H···O 166°)", "H7": "1 O at 0.97 Å, facing 1 Cl at 2.31 Å (O–H···Cl 180°)", "Cl": "1 H at 2.17 Å (bonded to another atom) and 1 Ni at 2.46 Å"}, "lowest_mixture_of_other_formulas": [{"formula": "NH4Cl", "space_group": "P-43m", "share_of_atoms": 0.3, "formation_energy_eV_per_atom": -0.706, "structure_is_from": "the Materials Project"}, {"formula": "NH4CH2O2N", "space_group": "Ibam", "share_of_atoms": 0.275, "formation_energy_eV_per_atom": -0.731, "structure_is_from": "the Materials Project"}, {"formula": "NiCO3", "space_group": "R-3c", "share_of_atoms": 0.25, "formation_energy_eV_per_atom": -1.456, "structure_is_from": "the Materials Project"}, {"formula": "C", "share_of_atoms": 0.175}], "energy_above_that_mixture_meV_per_atom": 172}, "measured": ["Measured at an unlisted temperature: a = 10.630 Å, b = 11.543 Å and c = 7.190 Å (Yang et al., Journal of Solid State Chemistry, 2012; COD 1562846). The relaxed volume is 4.9% smaller. In the measured cell, the relaxed fractional coordinates put every atom but H within 0.11 Å of its measured place, and every H within 0.65 Å. A measured place of H is often rough, above all where it was found with X-rays, which hardly see H and put it too near the atom that it is bonded to.", "Measured: volume 11.03 Å³/atom (293 K, diffraction)."], "structure": {"cell": {"a": 10.628, "b": 11.567, "c": 6.827}, "sites": [["Ni", "4a", 0.2187, 0.1897, -0.0009], ["C", "4a", 0.0645, 0.8244, 0.4447], ["C", "4a", 0.1235, 0.3914, 0.7592], ["C", "4a", 0.1406, 0.4979, 0.6701], ["C", "4a", 0.1508, 0.9956, 0.256], ["C", "4a", 0.1682, 0.8895, 0.345], ["O", "4a", 0.0434, 0.1324, 0.9364], ["O", "4a", 0.0954, 0.731, 0.526], ["O", "4a", 0.0956, 0.7184, 1.0032], ["O", "4a", 0.2337, 0.5902, 0.2494], ["N", "4a", 0.2194, 0.3374, 0.8438], ["N", "4a", 0.2463, 0.0485, 0.1662], ["H", "4a", 0.0215, 0.7105, 0.9203], ["H", "4a", 0.033, 0.3489, 0.7605], ["H", "4a", 0.0597, 0.0371, 0.2548], ["H", "4a", 0.0639, 0.5436, 0.6002], ["H", "4a", 0.1612, 0.7512, 0.9197], ["H", "4a", 0.176, 0.6259, 0.1541], ["H", "4a", 0.214, 0.5081, 0.2587], ["Cl", "4a", 0.1679, 0.3132, 0.2809]], "relaxed_in": "r²SCAN+rVV10", "before_relaxation": {"source": "a measured one from the Crystallography Open Database", "space_group": "Pna2_1", "cell": {"a": 10.63, "b": 11.543, "c": 7.19}, "sites": [["Ni", "4a", 0.2149, 0.19, 0], ["C", "4a", 0.0681, 0.8246, 0.4461], ["C", "4a", 0.1229, 0.3949, 0.7591], ["C", "4a", 0.1412, 0.4963, 0.6652], ["C", "4a", 0.152, 0.9921, 0.25], ["C", "4a", 0.1711, 0.8901, 0.341], ["O", "4a", 0.0392, 0.1317, 0.9365], ["O", "4a", 0.0992, 0.7332, 0.5231], ["O", "4a", 0.1022, 0.7139, 0.9924], ["O", "4a", 0.2318, 0.5893, 0.2581], ["N", "4a", 0.2165, 0.3396, 0.8445], ["N", "4a", 0.2446, 0.0444, 0.1579], ["H", "4a", 0.0256, 0.7348, 0.9987], ["H", "4a", 0.0425, 0.3633, 0.7634], ["H", "4a", 0.0725, 0.0259, 0.2522], ["H", "4a", 0.0738, 0.5321, 0.6061], ["H", "4a", 0.1489, 0.7421, 0.9077], ["H", "4a", 0.1823, 0.6236, 0.1833], ["H", "4a", 0.2099, 0.5187, 0.2673], ["Cl", "4a", 0.1652, 0.3096, 0.27]]}}, "notes_on_the_results": {"notes": ["DFT reaches this structure both by itself and after a learned potential has taken the relaxation's first steps. No distortion of lower symmetry was looked for, except any that an order of spins or orbitals brings, so the crystal may be unstable against one.", "The formation energy is relative to ferromagnetic fcc Ni, graphite, O₂ molecules, N₂ molecules, H₂ molecules and Cl₂ molecules.", "The magnetic order is undecided, since the lowest states are too close to rank with confidence.", "The gap depends on the order: in r²SCAN+rVV10 and on the same k-points, another state, with opposed spins and no net moment, has a gap that is 0.09 eV wider.", "The band gap is direct, at Γ. Both edges of the gap belong to the majority spin. The valence bands are as high at a point near k = (0, 0.22, 0.2), to within 0.01 eV. Here k is in the reciprocal axes of the conventional cell."]}, "run_times": {"relaxation_and_ground_state": ["The learned potential PET-OMat, first guess at the structure, which DFT may not use (80 atoms): 20 s on 4 vCPUs (Intel Xeon).", "r²SCAN+rVV10 single point, 17 runs: from 13 s (80 atoms, 12 k-points, light settings) to 32 s (160 atoms, 6 k-points, spin-polarised, light settings) on 16 vCPUs (AMD EPYC), summing to 5.9 min.", "r²SCAN+rVV10 relaxation, 5 runs (spin-polarised): from 46 s (80 atoms, 12 k-points, 9 steps) to 1.8 min (160 atoms, 3×3×3 k-mesh, 2 steps) on 16 vCPUs (AMD EPYC), summing to 6.1 min.", "r²SCAN+rVV10 single point with band energies, 2 runs (80 atoms, 54 k-points, spin-polarised): 1.9 min (bands at 34 k-points) and 3.0 min (bands at 74 k-points) on 16 vCPUs (AMD EPYC).", "Together these used 4.5 vCPU-hours."]}}